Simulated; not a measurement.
{"formula": "BaS", "space_group": "Fm-3m", "property": "relaxed structure and ground state", "method": {"name": "AM05", "program": "VASP 6.6.1", "in_general": "The crystal is relaxed with density functional theory in VASP, a plane-wave PAW code, using AM05, a GGA functional, with spin. DFT starts from a learned potential's guess (PET-MAD or PET-OMat) where that lies near the starting structure, and from the starting structure too where the guess goes far. A few collinear magnetic orders are tried wherever a moment survives, and the relaxation keeps the starting symmetry unless such an order lowers it. All this is at 0 K, for perfectly ordered crystals, without zero-point energy, spin–orbit coupling, a Hubbard U or long-range dispersion forces. VASP gives the energies, forces and stresses, and our own optimiser moves the atoms and the cell, with the stress corrected for the finite cutoff."}, "structure": {"cell": {"a": 6.366}, "sites": [["Ba", "4a", 0, 0, 0], ["S", "4b", 0.5, 0.5, 0.5]], "relaxed_in": "AM05", "starting_structure": "a measured one from the Crystallography Open Database", "before_relaxation": {"space_group": "Fm-3m", "cell": {"a": 6.388}, "sites": [["Ba", "4a", 0, 0, 0], ["S", "4b", 0.5, 0.5, 0.5]]}}, "values": {"volume_Å3_per_atom": 32.24, "density_g_per_cm3": 4.36, "band_gap_eV": 2.16, "least_direct_gap_eV": 2.26, "magnetic_order": "none"}, "measured": ["Measured at an unlisted temperature: a = 6.388 Å (Wyckoff, Crystal Structures, volume 1, 1963; COD 9008600). The relaxed volume is 1.0% smaller."], "notes_on_the_results": {"notes": ["Relaxed BaS: space group Fm-3m, 2 atoms in the primitive cell, 32.24 Å³ per atom, 4.36 g/cm³", "Neighbours: Ba has 6 S at 3.18 Å [BaS₆ octahedron]. S has 6 Ba at 3.18 Å.", "Elemental S couldn't be calculated in AM05, so there is no formation energy.", "Magnetism: no moments survive from a start with parallel spins.", "Band gap (AM05): 2.16 eV, indirect, from Γ to X. The least direct gap is 2.26 eV, at X."]}, "run_times": {"this_calculation": ["VASP, AM05 single point, 2 runs (2 atoms): 10 s (4×4×4 k-mesh, spin-polarised, light settings) and 15 s (7×7×7 k-mesh) on 16 vCPUs (AMD EPYC).", "The learned potential PET-OMat, finite-difference Hessian to precondition DFT's relaxation (2 atoms): 12 s on 4 vCPUs (AMD EPYC).", "VASP, AM05 relaxation (2 atoms, 4×4×4 k-mesh, 3 steps): 30 s on 16 vCPUs (AMD EPYC).", "VASP, AM05 single point with band energies (2 atoms, 5×5×5 k-mesh, bands at 66 k-points): 24 s on 16 vCPUs (AMD EPYC).", "Together these used 22 vCPU-minutes."]}}